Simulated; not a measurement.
{"formula": "MgNi2O3", "space_group": "P-3m1", "property": "phonon spectrum", "method": {"name": "harmonic phonons by finite displacements in r²SCAN+U", "program": "The DFT code for the forces and phonopy 4.13 for the interpolation, with our own scripts for the force constants and sums", "known_error": "In our tests of r²SCAN on magnetic insulators, mostly with a U, the highest optical frequency at Γ, without any longitudinal shift, was typically 1% from the measured one and at worst 35% (17 crystals), and the entropy, which lacks the spins' part, up to 22% too low (4)."}, "notes": ["The force constants are from frozen waves at 8 distinct wavevectors, on a superlattice that is at least 11 Å across.", "The LO–TO splitting is from Born charges and ε∞ found by perturbation theory with PBEsol+U, on the crystal as relaxed in PBEsol+U, with a U of 6.2 eV on Ni, so the longitudinal modes and the highest frequency are less sure than the rest.", "The optical frequencies at Γ are without the shift of the longitudinal modes.", "The sums over the modes are given whether or not the crystal survives to each temperature, and leave out anharmonicity, thermal expansion and the spins' part.", "An instability between the calculated wavevectors could be missed, as could a weak one to a uniform strain.", "The Debye temperature is that of a Debye spectrum with the same mean frequency, and can lie far from the usual one, which rests on the sound waves.", "The dispersion's lines are in the reciprocal axes of the conventional cell, and run from Γ up to the wave that doubles the primitive cell. A point with * is interpolated, which is least sure for the lowest branches, and can make a real mode imaginary. At ζ = 0 the longitudinal modes have their shift for that direction.", "The remaining notes are on the crystal's structure and ground state.", "In our tests on oxides of divalent Mn or Ni, the gap in r²SCAN with a U was mostly too narrow, by up to 1.8 eV.", "r²SCAN+U can choose the wrong magnetic order, or give one to a crystal that really has none."], "caution": "The crystal's structure or ground state is in some doubt; see the notes after the results.", "structure": {"cell": {"a": 2.971, "c": 7.21}, "sites": [["Mg", "1a", 0, 0, 0], ["Ni", "2d", "1/3", "2/3", 0.3329], ["O", "1b", 0, 0, 0.5], ["O", "2d", "1/3", "2/3", 0.8353]], "relaxed_in": "r²SCAN+U (U = 2.4 eV on Ni)", "starting_structure": "a calculated one from the Open Quantum Materials Database"}, "values": {"has_imaginary_modes": false, "highest_frequency_cm-1": 667, "optical_frequencies_at_gamma_cm-1": [172, 172, 211, 211, 277, 352, 366, 366, 381, 381, 396, 407, 407, 580, 592], "highest_longitudinal_frequency_at_gamma_cm-1": 654, "frequencies_at_zone_boundary_cm-1": {"A": [96, 96, 111, 111, 159, 185, 233, 233, 357, 357, 389, 390, 390, 404, 404, 556, 584, 667], "L": [189, 202, 210, 211, 264, 274, 280, 335, 352, 355, 416, 432, 441, 454, 461, 486, 533, 564], "M": [190, 197, 201, 217, 249, 277, 307, 323, 377, 388, 390, 391, 436, 450, 456, 501, 552, 553]}, "dispersion_cm-1": {"(ζ, 0, 0)": {"ζ = 0": [0, 0, 0, 172, 172, 211, 211, 277, 352, 366, 370, 381, 381, 396, 407, 580, 592, 615], "ζ = 1/8*": [73, 73, 122, 176, 184, 223, 231, 285, 349, 364, 380, 390, 392, 410, 410, 565, 573, 615], "ζ = 1/4": [132, 142, 187, 202, 210, 248, 249, 337, 347, 366, 381, 394, 413, 426, 441, 532, 542, 606], "ζ = 3/8*": [173, 191, 197, 209, 238, 270, 285, 333, 373, 377, 390, 416, 421, 437, 443, 505, 541, 581], "ζ = 1/2": [190, 197, 201, 217, 249, 277, 307, 323, 377, 388, 390, 391, 436, 450, 456, 501, 552, 553]}, "(ζ, ζ, 0)": {"ζ = 0": [0, 0, 0, 172, 172, 211, 211, 277, 352, 366, 370, 381, 381, 396, 407, 580, 592, 615], "ζ = 1/6*": [156, 161, 201, 209, 212, 255, 270, 337, 354, 369, 389, 394, 422, 439, 441, 524, 534, 594], "ζ = 1/4": [202, 209, 210, 231, 234, 281, 317, 335, 366, 400, 409, 410, 425, 448, 466, 499, 529, 551], "ζ = 1/3*": [211, 211, 223, 253, 253, 275, 304, 384, 384, 392, 397, 397, 461, 461, 471, 499, 520, 520], "ζ = 1/2": [190, 197, 201, 217, 249, 277, 307, 323, 377, 388, 390, 391, 436, 450, 456, 501, 552, 553]}, "(0, 0, ζ)": {"ζ = 0": [0, 0, 0, 172, 172, 211, 211, 277, 361, 366, 366, 381, 381, 407, 407, 561, 580, 654], "ζ = 1/8*": [26, 26, 45, 164, 164, 216, 216, 267, 364, 364, 367, 382, 382, 406, 406, 560, 581, 656], "ζ = 1/4*": [53, 53, 89, 148, 148, 224, 224, 242, 361, 361, 378, 386, 386, 406, 406, 558, 582, 661], "ζ = 3/8*": [78, 78, 127, 127, 130, 211, 230, 230, 358, 358, 386, 389, 389, 405, 405, 557, 584, 665], "ζ = 1/2": [96, 96, 111, 111, 159, 185, 233, 233, 357, 357, 389, 390, 390, 404, 404, 556, 584, 667]}}, "density_of_states": {"bin_width_cm-1": 40, "percent_of_modes": [0, 0, 1, 3, 9, 12, 10, 4, 6, 15, 15, 7, 4, 8, 4, 1, 0]}, "mean_frequency_cm-1": 351, "mean_frequency_by_element_cm-1": {"Mg": 347, "Ni": 231, "O": 432}, "debye_temperature_of_the_mean_frequency_K": 673, "widest_gap_cm-1": 0, "zero_point_energy_meV_per_atom": 65.3, "vibrational_free_energy_meV_per_atom": {"50 K": 65, "100 K": 65, "200 K": 58, "298 K": 45, "600 K": -34, "1000 K": -194}, "vibrational_entropy_J_per_K_mol_atoms": {"50 K": 0.3, "100 K": 2.5, "200 K": 9.8, "298 K": 16.8, "600 K": 32.0, "1000 K": 44.2}, "isochoric_heat_capacity_J_per_K_mol_atoms": {"50 K": 1.1, "100 K": 6.1, "200 K": 15.1, "298 K": 19.5, "600 K": 23.4, "1000 K": 24.4}, "isochoric_specific_heat_at_298_K_J_per_g_K": 0.616, "mean_on_site_force_constant_N_per_m": {"Mg": 186, "Ni": 206, "O": 185}, "rms_displacement_along_one_axis_at_298_K_Å": {"Mg": 0.064, "Ni": 0.059, "O": 0.066}, "rms_displacement_along_one_axis_at_0_K_Å": {"Mg": 0.047, "Ni": 0.037, "O": 0.052}, "rms_displacement_by_axis_at_298_K_Å": {"Mg": {"c": 0.066, "perpendicular to c": 0.062}, "Ni": {"c": 0.059, "perpendicular to c": 0.059}, "O": {"c": 0.066, "perpendicular to c": 0.065}}}, "ground_state": {"method": "r²SCAN+U", "program": "dft", "energy_above_hull_meV_per_atom": 11, "magnetic_order": "antiferromagnetic"}, "notes_on_the_results": {"notes": ["The zone's boundary is listed only where a wave doubles the cell. The softest mode there has 82% of its kinetic energy on Ni and 18% on O, and moves the atoms mostly perpendicular to c.", "The spectrum has no gap wider than 6 cm⁻¹.", "The forces are those of its calculated antiferromagnetic order at 0 K.", "The remaining notes are on the crystal's structure and ground state.", "Another structure of this formula, one from OQMD in space group Immm, lies 8 meV per atom below the crystal."]}, "run_times": {"this_property": ["r²SCAN+U single point, 9 runs (6 atoms, 256 k-points, spin-polarised): 8 to 22 s each on 4 vCPUs (AMD EPYC), summing to 2.8 min.", "r²SCAN+U single point, 41 runs (spin-polarised): from 11 s (12 atoms, 128 k-points) to 34 s (24 atoms, 64 k-points) on 16 vCPUs (AMD EPYC), summing to 13 min.", "PBEsol+U single point, 2 runs (6 atoms, spin-polarised): 6 s (243 k-points) and 10 s (735 k-points) on 4 vCPUs (AMD EPYC).", "PBEsol+U relaxation (6 atoms, 243 k-points, spin-polarised, 5 steps): 10 s on 4 vCPUs (AMD EPYC).", "PBEsol+U single point with band energies, 2 runs (6 atoms, 735 k-points, spin-polarised): 10 s (bands at 13 k-points) and 18 s (bands at 139 k-points) on 4 vCPUs (AMD EPYC).", "PBEsol+U DFPT permittivity and Born charges with their ground state (6 atoms, 243 k-points, further k-points of its own for the field's response, spin-polarised): 28 s on 4 vCPUs (AMD EPYC).", "phonopy, phonon spectrum and thermal properties from given force constants (6 atoms): 3 s on 4 vCPUs (AMD EPYC).", "phonopy, phonon density of states from given force constants (6 atoms): 2 s on 4 vCPUs (AMD EPYC).", "phonopy, phonon dispersion from given force constants (6 atoms): 2 s on 4 vCPUs (AMD EPYC).", "Together these used 3.9 vCPU-hours."]}}